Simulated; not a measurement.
{"material": "amorphous SiO₂/largely crystalline HfO₂ with an oxide layer of 75% Ce and 25% Lu", "family": "dipole layers between amorphous silica and largely crystalline hafnia", "design": {"dopant": "Lu", "codopant": "Ce", "share": 75}, "added_cations_1e14_per_cm2": {"Ce": 5.44, "Lu": 1.81}, "method": "Learned potentials made this structure. NEP89 quenched the two films, and PET-MAD relaxed them, and then, with every mass set to 25 u, melted the middle of the stack at 5000 K, held it at 3200 K for 4.5 ps, cooled it to 1400 K in 9 ps and then to 100 K, and relaxed it. r²SCAN at 500 eV (PAW, Γ point, dipole correction) then relaxed it for up to 12 steps, towards 0.12 eV/Å. Atoms tagged 0 stayed where the potentials put them, and those tagged 2 moved as one body. The undoped stacks' and crystalline oxides' values were calculated beforehand in the DFT code, with the same PAW files. A threshold shift is the vacuum step of a blank, which is the same stack with a layer of HfO₂, less this stack's.", "check_against_measurements": "This method missed its check: for six elements, differences between mean shifts were 0.32 V off, where 0.25 was allowed and predicting no change gives 0.44. That supports a large change's direction, and not its size. The other quantities are unchecked. No measured shift was compared for Ce. No measured shift was compared for Lu.", "limits": "There is no silicon channel, gate metal or fixed charge, and the layer was put at the interface by hand. The potentials have no explicit long-range electrostatics. PET-MAD's energies favour large dipoles more than r²SCAN's do, so it probably exaggerates differences between layers. The slab's free faces can set its gap. The melt's height is fixed by an assumed volume for each oxide, which the added thickness mostly repeats.", "note": "This is one small glass. Its step scatters from glass to glass by 0.6 to 1.2 V, depending on the layer, so only the mean of many is a prediction. A state's shares are as the DFT code divides it among the atoms, and another division would give other shares.", "zero_of_the_shifts": "The blank only adds HfO₂ to HfO₂, which should shift nothing, yet its vacuum step lies 0.26 ± 0.05 V from that of the stack with no layer, for an unknown cause. So the zero of these shifts is unsure by about that much, and those from the blank were mostly more negative than the measured ones.", "threshold_shift_of_all_cells_V": {"mean": -0.427, "standard_error": 0.062, "cells": 127, "mean_from_the_stack_with_no_layer": -0.159}, "r2SCAN": {"vacuum_step_hafnia_less_silica_eV": -1.218, "slab_gap_eV": 1.37, "highest_filled_state_shares": {"Si": 0.01, "O": 0.89, "Hf": 0.02, "Ce": 0.06, "Lu": 0.02}, "lowest_empty_state_shares": {"Si": 0.0, "O": 0.03, "Hf": 0.0, "Ce": 0.97, "Lu": 0.0}, "threshold_shift_V": -0.695, "largest_force_left_eV_per_angstrom": 0.078, "dopants": {"Ce": {"effective_coordination_number": 4.71, "oxygen_bond_angstrom": 2.211, "share_of_its_oxygens_on_Si": 0.62, "share_of_its_oxygens_on_Hf": 0.38}, "Lu": {"effective_coordination_number": 5.05, "oxygen_bond_angstrom": 2.177, "share_of_its_oxygens_on_Si": 0.55, "share_of_its_oxygens_on_Hf": 0.45}}, "Si_O_Si_bridges": 39, "oxygens_on_one_Si": 18, "O_O_bonds": 0}, "structure_from_the_learned_potentials": {"cell_angstrom": [10.5, 10.5, 29.0], "elements": "Si Si O O O O Si Si O Si Si Si O O Si O O O O O Si Si Si O Si Si O O Si Si O Si O O O O O Si Si O O O O O O O O O O O Si O Si O O O Si O O O Si O O O O O O O O Si Si O O O O O O O O Hf Hf O Hf Hf O O Hf O O Hf Hf O O O Hf O O O O O O O Hf O O Hf Hf Hf Hf O O Hf Hf O O O Hf Hf O O O O O O Hf O O Hf Hf O O O O Hf O O Hf O O O Hf O Hf O Ce O Ce O O O O O O Ce Lu O Ce Lu O O Ce Ce O O O O O", "tags": "01010001011101111101010101100000111011110001101110110101101000011001101012222211222222211221121212121111111222211221222111212212121221111122111111111111111111111111111", "positions_angstrom": [[0.085, 1.847, 6.117], [1.013, 8.128, 9.161], [5.733, 1.923, 8.78], [0.712, 0.678, 16.013], [9.48, 2.924, 5.486], [9.494, 8.159, 6.057], [8.336, 3.964, 6.113], [2.264, 0.58, 16.485], [6.788, 7.422, 5.828], [2.777, 2.096, 10.934], [6.794, 2.24, 9.982], [2.534, 9.569, 11.42], [6.843, 3.628, 5.538], [1.733, 5.299, 13.946], [5.012, 7.708, 10.926], [3.337, 2.591, 12.401], [5.217, 6.045, 11.1], [2.201, 9.984, 12.914], [8.656, 5.58, 6.009], [8.377, 9.562, 16.638], [0.212, 9.227, 6.408], [0.437, 3.937, 10.946], [4.4, 2.756, 8.385], [1.184, 2.446, 10.959], [8.275, 7.118, 6.489], [8.702, 7.235, 9.613], [1.34, 8.978, 10.491], [4.267, 8.167, 5.046], [3.259, 9.254, 5.796], [3.869, 7.798, 8.164], [1.657, 8.867, 5.685], [5.261, 3.991, 5.799], [10.038, 4.497, 12.164], [7.857, 6.083, 10.394], [6.224, 8.352, 11.709], [4.216, 2.88, 5.174], [5.291, 0.219, 13.418], [6.69, 0.746, 12.817], [4.577, 6.022, 15.071], [3.562, 2.986, 9.769], [1.594, 2.156, 5.568], [10.28, 0.24, 5.921], [2.362, 7.375, 8.592], [4.952, 8.0, 9.342], [3.6, 8.28, 11.471], [8.092, 7.309, 8.109], [8.292, 1.824, 9.462], [3.063, 0.487, 10.711], [6.578, 3.835, 10.258], [3.715, 9.208, 7.367], [6.719, 5.189, 11.129], [8.496, 8.577, 10.508], [5.203, 6.975, 5.725], [6.941, 4.83, 12.671], [8.313, 3.641, 7.694], [4.353, 4.493, 14.446], [7.814, 8.599, 12.004], [0.012, 2.103, 7.719], [10.323, 7.049, 9.454], [4.516, 6.73, 7.165], [3.172, 1.799, 5.845], [5.078, 5.465, 5.1], [3.427, 1.845, 7.456], [1.757, 4.957, 10.952], [10.035, 3.81, 9.597], [3.462, 0.288, 5.289], [4.916, 3.97, 7.412], [7.824, 10.078, 12.668], [6.493, 1.456, 11.359], [9.313, 2.744, 8.587], [10.449, 2.133, 15.962], [0.502, 9.185, 8.027], [2.585, 0.303, 18.05], [4.346, 4.243, 22.141], [1.869, 2.488, 23.899], [4.678, 5.992, 23.953], [9.928, 2.485, 23.954], [1.87, 5.99, 23.9], [2.94, 2.377, 20.219], [9.715, 6.143, 17.731], [3.235, 9.489, 22.426], [7.118, 9.491, 23.898], [5.823, 7.738, 23.528], [0.572, 4.235, 23.529], [4.346, 0.74, 22.142], [1.818, 7.74, 21.94], [0.571, 7.736, 23.527], [2.989, 7.788, 18.262], [2.906, 9.866, 15.64], [0.574, 0.736, 23.529], [8.486, 9.488, 22.426], [3.063, 4.158, 18.212], [5.665, 5.991, 20.14], [9.598, 0.737, 22.141], [4.669, 2.772, 18.108], [7.068, 7.736, 21.94], [8.446, 7.489, 12.972], [1.869, 9.488, 23.899], [0.234, 8.0, 18.003], [7.12, 5.991, 23.9], [5.849, 2.541, 16.443], [2.996, 9.537, 20.227], [7.036, 4.41, 19.791], [5.729, 2.699, 19.843], [8.185, 2.546, 20.302], [1.55, 7.725, 19.708], [1.751, 4.126, 19.856], [3.235, 5.992, 22.426], [5.821, 0.739, 23.528], [4.677, 9.489, 23.953], [7.116, 2.488, 23.898], [4.392, 9.384, 18.385], [9.376, 9.473, 18.556], [9.929, 5.986, 23.951], [1.818, 4.239, 21.943], [5.697, 9.424, 19.931], [8.485, 2.486, 22.427], [8.486, 5.987, 22.426], [4.675, 2.492, 23.954], [8.206, 9.451, 20.249], [10.441, 0.674, 18.52], [3.079, 1.929, 16.0], [9.596, 4.235, 22.142], [7.885, 0.866, 18.423], [3.236, 2.491, 22.426], [7.068, 0.738, 21.942], [0.401, 2.663, 19.928], [5.82, 4.24, 23.529], [9.358, 2.438, 18.575], [7.066, 4.24, 21.943], [8.199, 6.024, 20.383], [1.818, 0.741, 21.941], [9.597, 7.738, 22.139], [6.876, 7.643, 19.894], [8.195, 7.554, 18.34], [2.988, 5.974, 20.25], [6.609, 0.82, 19.92], [0.6, 2.949, 14.745], [4.347, 7.741, 22.139], [9.928, 9.486, 23.953], [1.547, 0.658, 19.848], [0.604, 5.796, 19.361], [4.255, 6.013, 18.592], [5.564, 7.562, 18.176], [3.17, 5.134, 12.463], [3.671, 6.05, 16.434], [9.677, 5.9, 13.854], [8.906, 2.004, 16.387], [6.139, 6.17, 15.348], [5.612, 9.48, 16.58], [0.526, 7.729, 14.284], [8.647, 4.321, 14.866], [0.826, 5.779, 16.455], [6.764, 3.846, 14.643], [3.419, 0.866, 13.854], [8.882, 6.637, 15.987], [6.961, 0.624, 16.272], [7.107, 7.766, 16.469], [8.594, 4.38, 18.331], [5.668, 4.551, 18.126], [2.045, 4.157, 15.87], [2.0, 7.72, 15.472], [0.439, 9.376, 20.102], [0.502, 3.052, 17.261], [7.222, 1.753, 13.99], [5.169, 0.805, 18.358], [3.818, 7.022, 14.058]]}, "structure_after_r2SCAN": {"cell_angstrom": [10.5, 10.5, 29.0], "elements": "Si Si O O O O Si Si O Si Si Si O O Si O O O O O Si Si Si O Si Si O O Si Si O Si O O O O O Si Si O O O O O O O O O O O Si O Si O O O Si O O O Si O O O O O O O O Si Si O O O O O O O O Hf Hf O Hf Hf O O Hf O O Hf Hf O O O Hf O O O O O O O Hf O O Hf Hf Hf Hf O O Hf Hf O O O Hf Hf O O O O O O Hf O O Hf Hf O O O O Hf O O Hf O O O Hf O Hf O Ce O Ce O O O O O O Ce Lu O Ce Lu O O Ce Ce O O O O O", "tags": "01010001011101111101010101100000111011110001101110110101101000011001101012222211222222211221121212121111111222211221222111212212121221111122111111111111111111111111111", "positions_angstrom": [[0.085, 1.847, 6.117], [1.019, 8.127, 9.15], [5.733, 1.923, 8.78], [0.962, 0.507, 15.834], [9.48, 2.924, 5.486], [9.494, 8.159, 6.057], [8.336, 3.964, 6.113], [2.493, 0.442, 16.356], [6.788, 7.422, 5.828], [2.8, 2.054, 10.874], [6.803, 2.25, 9.953], [2.573, 9.557, 11.368], [6.843, 3.628, 5.538], [1.889, 5.202, 13.775], [5.066, 7.724, 10.897], [3.412, 2.542, 12.321], [5.299, 6.062, 11.071], [2.293, 10.006, 12.862], [8.656, 5.58, 6.009], [8.619, 9.436, 16.389], [0.212, 9.227, 6.408], [0.504, 3.92, 10.871], [4.4, 2.756, 8.385], [1.218, 2.421, 10.915], [8.275, 7.118, 6.489], [8.742, 7.22, 9.584], [1.344, 8.951, 10.5], [4.267, 8.167, 5.046], [3.259, 9.254, 5.796], [3.869, 7.798, 8.164], [1.657, 8.867, 5.685], [5.261, 3.991, 5.799], [10.115, 4.471, 12.087], [7.935, 6.062, 10.387], [6.276, 8.393, 11.668], [4.216, 2.88, 5.174], [5.48, 0.254, 13.477], [6.818, 0.77, 12.738], [4.758, 5.892, 14.861], [3.575, 3.008, 9.763], [1.594, 2.156, 5.568], [10.28, 0.24, 5.921], [2.362, 7.375, 8.592], [4.984, 7.998, 9.315], [3.646, 8.288, 11.421], [8.092, 7.309, 8.109], [8.306, 1.828, 9.47], [3.088, 0.459, 10.615], [6.586, 3.84, 10.243], [3.715, 9.208, 7.367], [6.788, 5.187, 11.113], [8.551, 8.571, 10.462], [5.203, 6.975, 5.725], [7.031, 4.817, 12.642], [8.313, 3.641, 7.694], [4.516, 4.35, 14.305], [7.874, 8.608, 11.951], [0.012, 2.103, 7.719], [10.356, 7.018, 9.432], [4.516, 6.73, 7.165], [3.172, 1.799, 5.845], [5.078, 5.465, 5.1], [3.427, 1.845, 7.456], [1.825, 4.931, 10.86], [10.067, 3.82, 9.555], [3.462, 0.288, 5.289], [4.916, 3.97, 7.412], [7.936, 10.1, 12.578], [6.475, 1.438, 11.304], [9.313, 2.744, 8.587], [10.704, 1.966, 15.702], [0.502, 9.185, 8.027], [2.786, 0.158, 17.908], [4.581, 4.119, 21.897], [2.105, 2.364, 23.655], [4.914, 5.868, 23.709], [10.163, 2.361, 23.71], [2.105, 5.866, 23.656], [3.18, 2.269, 19.955], [9.935, 6.032, 17.559], [3.471, 9.365, 22.182], [7.354, 9.367, 23.654], [6.059, 7.614, 23.284], [0.807, 4.111, 23.285], [4.581, 0.616, 21.898], [2.053, 7.616, 21.696], [0.806, 7.612, 23.284], [3.204, 7.675, 18.009], [3.166, 9.73, 15.535], [0.809, 0.612, 23.285], [8.722, 9.364, 22.182], [3.262, 4.051, 17.966], [5.893, 5.861, 19.907], [9.833, 0.613, 21.897], [4.855, 2.633, 17.917], [7.304, 7.612, 21.697], [8.488, 7.521, 12.948], [2.105, 9.364, 23.655], [0.476, 7.897, 17.759], [7.355, 5.867, 23.656], [6.066, 2.408, 16.252], [3.211, 9.376, 20.007], [7.256, 4.28, 19.55], [5.964, 2.571, 19.613], [8.424, 2.417, 20.047], [1.794, 7.639, 19.487], [1.973, 4.02, 19.625], [3.47, 5.868, 22.182], [6.056, 0.615, 23.284], [4.913, 9.365, 23.709], [7.351, 2.364, 23.654], [4.621, 9.26, 18.164], [9.599, 9.364, 18.309], [10.164, 5.862, 23.707], [2.054, 4.115, 21.699], [5.921, 9.292, 19.703], [8.72, 2.362, 22.183], [8.721, 5.863, 22.182], [4.911, 2.368, 23.71], [8.424, 9.352, 20.0], [10.656, 0.567, 18.293], [3.31, 1.809, 15.927], [9.831, 4.111, 21.898], [8.099, 0.75, 18.156], [3.471, 2.367, 22.182], [7.303, 0.614, 21.698], [0.627, 2.56, 19.658], [6.056, 4.116, 23.286], [9.569, 2.314, 18.313], [7.301, 4.116, 21.699], [8.435, 5.891, 20.125], [2.054, 0.617, 21.697], [9.832, 7.614, 21.895], [7.102, 7.52, 19.666], [8.433, 7.453, 18.126], [3.217, 5.861, 20.009], [6.842, 0.686, 19.677], [0.955, 2.687, 14.478], [4.582, 7.617, 21.896], [10.163, 9.362, 23.709], [1.731, 0.556, 19.64], [0.821, 5.685, 19.142], [4.484, 5.889, 18.366], [5.787, 7.436, 17.952], [3.313, 5.023, 12.309], [3.86, 5.958, 16.222], [9.838, 5.924, 13.711], [9.155, 1.854, 16.11], [6.31, 6.075, 15.175], [5.848, 9.357, 16.357], [0.769, 7.682, 14.147], [8.978, 4.227, 14.698], [1.039, 5.68, 16.281], [7.047, 3.809, 14.634], [3.551, 0.862, 13.778], [9.079, 6.528, 15.798], [7.178, 0.5, 16.011], [7.317, 7.672, 16.258], [8.805, 4.253, 18.064], [5.874, 4.417, 17.887], [2.25, 4.036, 15.664], [2.198, 7.625, 15.39], [0.649, 9.264, 19.869], [0.719, 2.924, 16.985], [7.451, 1.79, 13.832], [5.37, 0.674, 18.146], [4.005, 6.872, 13.83]]}, "run_times": ["melt and quench of 2 cells with the learned potential PET-MAD, 64 runs (167 atoms): 2,022 to 11,481 s each on 4 vCPUs (AMD EPYC, Intel Xeon).", "r²SCAN relaxation, 128 runs (167 atoms): 419 to 11,751 s each on 16 vCPUs (AMD EPYC, Intel Xeon).", "HSE06 single point, 4 runs (167 atoms): 603 to 1,278 s each on 16 vCPUs (AMD EPYC, Intel Xeon)."]}